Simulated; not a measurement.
{"series": "The Ta adatom on TaSi2 (C40)", "what_changes": "the face", "about": "These values are gathered from the members' own records, and the series may have further members that aren't given here. A pair of members is compared in the methods that have both. The methods disagree on it if two put it in opposite orders, each by more than any stated margin, and it's otherwise too close to tell if one is within that margin. Signs are counted likewise. A percentage is null where the mean size is within the margin. Agreement between methods doesn't show that they're right.", "quantities": [{"quantity": "its migration barrier in the easiest direction, in eV", "methods_and_checks": ["Plane-wave DFT, on the structures of each member's meta-GGA, which began from a learned potential's search. PBEsol and RPBE are single points. A migration barrier is the highest saddle of the lowest route found on which the defect advances without end, over the lowest form that has the same atoms, which needn't lie on that route. The faces are bare and relaxed, and are ideal cuts unless a note says otherwise. A plane's energy here is the mean of an ideal cut's two sides, so a single face of another plane can be lower. This method missed its lab check. The main method differed from 11 measured barriers of a metal's own adatom, on faces of Al, Cu, Ir, Rh and W, by 22% on average (9 too high), and gave no value for 1 more. Our limit for passing is 20%. Vacancies, formation energies and compounds' faces are unchecked."], "members": [{"member": "(10-10)", "note": "Its cell has 126 sites. In r²SCAN the Ta adatom on (10-10) rests at 0 K as Ta on Si's site and Si adatom, which is 0.55 eV lower, and its barrier counts from there. Its face's top atoms have shifted, to a form that DFT puts under the ideal cut. The potential's search left paths untried or unsettled that might be lower. From r²SCAN with 84 sites to r²SCAN with the 126 that are used, its barrier along [010] goes from 2.04 to 1.51 eV. That may come from the cell, or from a form or route that one search missed. In r²SCAN the Si adatom on (10-10) forms for under 0.15 eV, so in equilibrium this face wouldn't stay in this form.", "r²SCAN": 1.51, "PBEsol": 1.64, "RPBE": 1.42}, {"member": "(10-11)", "note": "Its cell has 120 sites. In r²SCAN the Ta adatom on (10-11) rests at 0 K as Ta on Si's site and Si adatom, which is 0.07 eV lower, and its barrier counts from there. Its face's top atoms have shifted, to a form that DFT puts under the ideal cut. The potential's search left paths untried or unsettled that might be lower.", "r²SCAN": 1.49, "PBEsol": 1.54, "RPBE": 1.41}, {"member": "(10-12)"}, {"member": "(11-20)", "note": "Its cell has 72 sites. From the route's own lowest form its barrier is 1.66 eV in r²SCAN. The potential's search left paths untried or unsettled that might be lower. In r²SCAN the Si adatom on (11-20) forms for under 0.15 eV, so in equilibrium this face wouldn't stay as it was cut. In r²SCAN the Ta vacancy on (11-20) forms for under 0.15 eV, so in equilibrium this face wouldn't stay as it was cut.", "r²SCAN": 3.08, "PBEsol": 2.86, "RPBE": 2.79}]}, {"quantity": "its activation energy in the easiest direction, with its effective formation from the bulk at the exact composition, in eV", "methods_and_checks": ["Plane-wave DFT, on the structures of each member's meta-GGA, which began from a learned potential's search. PBEsol and RPBE are single points. A migration barrier is the highest saddle of the lowest route found on which the defect advances without end, over the lowest form that has the same atoms, which needn't lie on that route. The faces are bare and relaxed, and are ideal cuts unless a note says otherwise. A plane's energy here is the mean of an ideal cut's two sides, so a single face of another plane can be lower. This method missed its lab check. The main method differed from 11 measured barriers of a metal's own adatom, on faces of Al, Cu, Ir, Rh and W, by 22% on average (9 too high), and gave no value for 1 more. Our limit for passing is 20%. Vacancies, formation energies and compounds' faces are unchecked."], "members": [{"member": "(10-10)", "note": "Its cell has 126 sites. In r²SCAN the Ta adatom on (10-10) rests at 0 K as Ta on Si's site and Si adatom, which is 0.55 eV lower, and its barrier counts from there. Its face's top atoms have shifted, to a form that DFT puts under the ideal cut. The potential's search left paths untried or unsettled that might be lower. From r²SCAN with 84 sites to r²SCAN with the 126 that are used, its barrier along [010] goes from 2.04 to 1.51 eV. That may come from the cell, or from a form or route that one search missed. In r²SCAN the Si adatom on (10-10) forms for under 0.15 eV, so in equilibrium this face wouldn't stay in this form.", "r²SCAN": 3.23, "PBEsol": 3.19, "RPBE": 2.96}, {"member": "(10-11)", "note": "Its cell has 120 sites. In r²SCAN the Ta adatom on (10-11) rests at 0 K as Ta on Si's site and Si adatom, which is 0.07 eV lower, and its barrier counts from there. Its face's top atoms have shifted, to a form that DFT puts under the ideal cut. The potential's search left paths untried or unsettled that might be lower.", "r²SCAN": 2.97, "PBEsol": 2.95, "RPBE": 2.84}, {"member": "(10-12)"}, {"member": "(11-20)", "note": "Its cell has 72 sites. From the route's own lowest form its barrier is 1.66 eV in r²SCAN. The potential's search left paths untried or unsettled that might be lower. In r²SCAN the Si adatom on (11-20) forms for under 0.15 eV, so in equilibrium this face wouldn't stay as it was cut. In r²SCAN the Ta vacancy on (11-20) forms for under 0.15 eV, so in equilibrium this face wouldn't stay as it was cut.", "r²SCAN": 4.12, "PBEsol": 3.99, "RPBE": 3.81}]}]}